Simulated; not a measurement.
{"formula": "BaTiO3", "space_group": "Pm-3m", "property": "the elastic constants, and the bulk, shear and Young's moduli", "method": {"name": "small strains, starting from the crystal as relaxed in revPBE+D3", "program": "our DFT code", "run_in": "revPBE+D3", "as_run": ["Our DFT code strained the relaxed crystal, in revPBE+D3."], "in_general": "The cell is strained slightly along each independent direction, its atoms are relaxed, and the elastic constants are read from the stresses, in the ground state's own method and magnetic order. The moduli are Hill's means for a dense polycrystal at 0 K. They say how a perfect crystal gives at first, and nothing of when it yields or breaks. Our DFT code, VASP or ABINIT gives the forces and stresses, and our own scripts fit the constants to them. Outside our DFT code they also relax the atoms, and they correct VASP's stress for its cutoff."}, "notes": ["Our DFT code strained the relaxed crystal, in revPBE+D3."], "structure": {"cell": {"a": 3.994}, "sites": [["Ba", "1a", 0, 0, 0], ["Ti", "1b", 0.5, 0.5, 0.5], ["O", "3c", 0, 0.5, 0.5]], "relaxed_in": "revPBE+D3", "starting_structure": "a calculated one from the Materials Project"}, "values": {"bulk_modulus_in_GPa": 167, "shear_modulus_in_GPa": 112, "Young's_modulus_in_GPa": 275}, "notes_on_the_results": {"notes": ["Elastic constants in GPa (atoms relaxed under strains of about 1%): C₁₁ = 297, C₁₂ = 101, C₄₄ = 123.", "A polycrystal, by Hill's mean: bulk modulus 167 GPa, shear modulus 112 GPa, Young's modulus 275 GPa, Poisson's ratio 0.22."]}, "run_times": {"this_calculation": ["Our DFT code, revPBE+D3 relaxation in a fixed cell for the elastic constants, 2 runs (5 atoms, 250 k-points, 1 step): 1 s each on 4 vCPUs (AMD EPYC)."]}}